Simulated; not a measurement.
{"formula": "EuHfGe2O7", "space_group": "C2", "property": "orbital make-up of the electronic states", "method": {"name": "r²SCAN, with Löwdin's projections of the states", "program": "our DFT code", "known_error": "In our tests on 61 crystals, our DFT code and VASP agreed within 0.05 eV on a centre and 1 point on a share nine times in ten, but another choice of orbitals often changes a share by 10 to 60% of itself, and typically moves a centre by 0.1 eV, or by 0.3 for an early metal's d and 0.7 for a metal's p."}, "notes": ["Our DFT code projects the states on free atoms' orbitals, made orthogonal by Löwdin's method, and our own script averages over energy, so counts and shares are approximate.", "A shell's centre is the mean energy of the middle 80% of its filled states, over all its element's atoms, and its marks are the means around their 10% and 90% points. Its count includes its share of the bonds, so a formally empty shell has one too.", "What a shell has below the lowest energy that is counted, as in the 2s bands of N, O and F, is left out, so its count can be short.", "Energies are from the Fermi level, and states are counted down to −12 eV, or −17 for Ge 4s. A shell may have gaps between its marks, so its centre is a mean and needn't be a level. Weight in a distant band can pull a mark far out, and the centre too.", "Densities of states are of both spins, and are converged to about 5%, except beside narrow peaks and in dips. Those at the Fermi level are averaged over about 0.1 eV, so beside a steep edge they take in its tail.", "The rest of the states lies in shells that aren't named, such as most elements' outer s, or in no orbital, as between the atoms. Most metals' empty p shells aren't projected on, so their neighbours' counts and shares take in part of that weight.", "The d shell of Eu is wide enough to take in part of the neighbours' states, so its weight in the filled states and at the Fermi level can be too high.", "These states are calculated without spin–orbit coupling, which would split Eu 4f and Hf 5d.", "The remaining notes are on the crystal's structure and ground state.", "r²SCAN can make the volume of a compound of divalent Eu 5% too small.", "r²SCAN can choose the wrong magnetic order in a metal."], "caution": "The crystal's structure or ground state is in some doubt; see the notes after the results.", "structure": {"cell": {"a": 7.178, "b": 8.823, "c": 4.856, "beta": 100.32}, "sites": [["Eu", "2a", 0, 0, 0], ["Hf", "2a", 0, 0.595, 0], ["Ge", "4c", 0.2169, 0.2716, 0.4267], ["O", "2b", 0, 0.1935, 0.5], ["O", "4c", 0.1208, 0.778, 0.2632], ["O", "4c", 0.1787, 0.4395, 0.2335], ["O", "4c", 0.2173, 0.6272, 0.7838]], "relaxed_in": "r²SCAN", "starting_structure": "a calculated one from the Open Quantum Materials Database"}, "values": {"filled_shells": {"Eu 5d": {"electrons_per_atom": 0.8, "centre_eV": -6.78, "lower_mark_eV": -9.0, "upper_mark_eV": -5.2}, "Eu 4f": {"electrons_per_atom": 6.9, "centre_eV": -0.11, "lower_mark_eV": -0.2, "upper_mark_eV": 0.0}, "Hf 5d": {"electrons_per_atom": 1.6, "centre_eV": -7.48, "lower_mark_eV": -9.4, "upper_mark_eV": -5.8}, "Ge 4s": {"electrons_per_atom": 0.5, "centre_eV": -11.52, "lower_mark_eV": -12.3, "upper_mark_eV": -9.5}, "Ge 4p": {"electrons_per_atom": 0.9, "centre_eV": -8.41, "lower_mark_eV": -9.4, "upper_mark_eV": -6.7}, "O 2p": {"electrons_per_atom": 4.8, "centre_eV": -6.6, "lower_mark_eV": -9.1, "upper_mark_eV": -5.1}}, "states_at_the_fermi_level_per_eV_per_atom": null, "mean_states_per_eV_per_atom_in_ranges_from_the_fermi_level": {"−1.5 to 0 eV": 0.42, "−0.3 to 0 eV": 2.12, "0 to 0.3 eV": 0.025, "0 to 1.5 eV": 0.16}, "shares_at_the_fermi_level_percent": {"Eu 4f": 97, "O 2p": 1, "the rest": 1}, "states_at_the_fermi_level_per_eV_per_atom_of_its_element": null}, "ground_state": {"method": "r²SCAN", "program": "our DFT code", "energy_above_hull_meV_per_atom": 23, "magnetic_order": "ferromagnetic", "kind_of_order_is_decided_in_this_method": false}, "notes_on_the_results": {"notes": ["No value is given for the states at the Fermi level, since the states vary too steeply with energy there for an average to describe them.", "Within 1.5 eV of the Fermi level the density of states, per eV and atom and averaged over about 0.1 eV, is highest (2.87) at −0.10 eV. It stays above half of that from −0.23 to −0.03 eV. Unaveraged, it is under 0.002, as in a gap or a very light band, from about −4.72 to −0.27 eV.", "The remaining notes are on the crystal's structure and ground state.", "Going by its formulas, the lowest mixture of competing phases holds more trivalent Eu than the crystal does. r²SCAN binds that ion too weakly, and so puts the crystal too low against that mixture.", "The magnetic order is undecided, since the lowest states are too close to rank with confidence.", "r²SCAN puts europium's filled 4f states too high, which often closes a gap, and then makes its magnetic order unreliable. In that functional the crystal's electrons nearly fill whole bands, so the real one may well be a semiconductor."]}, "run_times": {"this_property": ["Our DFT code, r²SCAN single point with density of states (11 atoms, 392 k-points, 2,016-point k-mesh for the density of states, spin-polarised): 4.7 min on 16 vCPUs (Intel Xeon)."]}}